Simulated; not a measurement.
{"formula": "ZrNiB4", "space_group": "Pbam", "property": "Bader charges", "method": {"name": "r²SCAN, with Bader's analysis of the density", "program": "our DFT code", "known_error": "In our tests on over 100 crystals, our DFT code's and VASP's mean charges of an element differed by 0.01 e in the median, and by about 0.3 e at most, in perchlorates, where our DFT code's match a calculation with all the electrons."}, "notes": ["Sites are numbered by element in the order of the structure's list, and are given only where an element's atoms differ by 0.05 e or more.", "A Bader charge is not an oxidation state: in a salt it's usually smaller, and in an alloy it also counts how the atoms share the space.", "Our own script averages the atoms' charges, and gives any maximum of the density on a bond between two like atoms of a non-metal or metalloid to those atoms.", "Electrons between the atoms, as in an electride, count as an atom's unless the density has a maximum there."], "structure": {"cell": {"a": 5.785, "b": 11.223, "c": 3.277}, "sites": [["Zr", "4g", 0.1256, 0.1516, 0], ["Ni", "4g", 0.133, 0.4116, 0], ["B", "4h", 0.0266, 0.6937, 0.5], ["B", "4h", 0.1165, 0.5484, 0.5], ["B", "4h", 0.1336, 0.9679, 0.5], ["B", "4h", 0.2122, 0.8133, 0.5]], "relaxed_in": "r²SCAN", "starting_structure": "a calculated one from the Alexandria database"}, "values": {"mean_charges_e": {"Zr": 1.87, "Ni": 0.23, "B": -0.52}, "charges_of_unlike_sites_e": {"B1": -0.53, "B2": -0.55, "B3": -0.48, "B4": -0.54}, "mean_basin_volumes_Å3": {"Zr": 11.5, "Ni": 9.4, "B": 8.1}}, "ground_state": {"method": "r²SCAN", "program": "our DFT code", "energy_above_hull_meV_per_atom": 8, "magnetic_order": "none"}, "run_times": {"this_property": ["Our DFT code, r²SCAN single point with Bader charges (24 atoms, 396 k-points): 15 s on 16 vCPUs (AMD EPYC)."]}}